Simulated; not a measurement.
{"formula": "ScTaFe2", "space_group": "P4/mmm", "property": "altermagnetism and spin splitting", "method": {"name": "r²SCAN", "program": "dft", "known_error": "Its classing of a given order agreed with a second analysis for all 137 antiferromagnets in our tests, so it is as sure as the calculated order and structure."}, "notes": ["The values leave out spin–orbit coupling.", "The remaining notes are on the crystal's structure and ground state.", "r²SCAN puts the magnetic metals Cr, Fe and Co too low in energy beside many of their compounds, so one that has been made can seem unstable, most of all where that element is among its competing phases."], "caution": "The crystal's structure or ground state is in some doubt; see the notes after the results.", "values": {"is_altermagnet": false, "largest_spin_moment_within_a_sphere_μB": 0.81}, "structure": {"cell": {"a": 4.339, "c": 3.045}, "sites": [["Sc", "1a", 0, 0, 0], ["Ta", "1c", 0.5, 0.5, 0], ["Fe", "2e", 0, 0.5, 0.5]], "relaxed_in": "r²SCAN", "starting_structure": "a calculated one from the Alexandria database"}, "ground_state": {"method": "r²SCAN", "program": "dft", "energy_above_hull_meV_per_atom": 140, "magnetic_order": "antiferromagnetic"}, "notes_on_the_results": {"notes": ["In the calculated order, spins are parallel out to 3.05 Å, and opposed in half of the Fe–Fe pairs at 3.07 Å and in half at 4.32 Å. The real crystal's pattern can be another.", "It isn't an altermagnet, since a translation takes one spin's atoms to the other's, which makes the two spins' bands the same at every k-point. None of the orders that were searched is one.", "The remaining notes are on the crystal's structure and ground state.", "Another structure of this formula, one from Alexandria in space group P4/mmm too but with its atoms arranged differently, lies 38 meV per atom below the crystal.", "DFT often gives a metal weak moments that the real one lacks, so this one's may not be real.", "In its magnetic order, a distortion strains the crystal by up to 0.4%, which is averaged out in the structure that is given."]}}